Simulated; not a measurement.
{"formula": "Ni2Cu3Ga", "space_group": "Cmcm", "property": "orbital make-up of the electronic states", "method": {"name": "r²SCAN, with Löwdin's projections of the states", "program": "our DFT code", "known_error": "In our tests on 61 crystals, our DFT code and VASP agreed within 0.05 eV on a centre and 1 point on a share nine times in ten, but another choice of orbitals often changes a share by 10 to 60% of itself, and typically moves a centre by 0.1 eV, or by 0.3 for an early metal's d and 0.7 for a metal's p."}, "notes": ["Our DFT code projects the states on free atoms' orbitals, made orthogonal by Löwdin's method, and our own script averages over energy, so counts and shares are approximate.", "A shell's centre is the mean energy of the middle 80% of its filled states, over all its element's atoms, and its marks are the means around their 10% and 90% points. Its count includes its share of the bonds, so a formally empty shell has one too.", "Energies are from the Fermi level, and states are counted down to −12 eV, or −17 for Ga 4s and Ga 4p. A shell may have gaps between its marks, so its centre is a mean and needn't be a level. Weight in a distant band can pull a mark far out, and the centre too.", "Densities of states are of both spins, and are converged to about 5%, except beside narrow peaks and in dips. Those at the Fermi level are averaged over about 0.1 eV, so beside a steep edge they take in its tail.", "The rest of the states lies in shells that aren't named, such as most elements' outer s, or in no orbital, as between the atoms. Most metals' empty p shells aren't projected on, so their neighbours' counts and shares take in part of that weight."], "values": {"filled_shells": {"Ni 3d": {"electrons_per_atom": 9.0, "centre_eV": -1.68, "lower_mark_eV": -3.7, "upper_mark_eV": -0.7}, "Cu 3d": {"electrons_per_atom": 9.8, "centre_eV": -3.05, "lower_mark_eV": -4.5, "upper_mark_eV": -1.5}, "Ga 4s": {"electrons_per_atom": 1.2, "centre_eV": -7.61, "lower_mark_eV": -10.5, "upper_mark_eV": -2.5}, "Ga 4p": {"electrons_per_atom": 2.7, "centre_eV": -4.5, "lower_mark_eV": -8.2, "upper_mark_eV": -1.1}}, "states_at_the_fermi_level_per_eV_per_atom": 0.41, "mean_states_per_eV_per_atom_in_ranges_from_the_fermi_level": {"−1.5 to 0 eV": 1.45, "−0.3 to 0 eV": 0.45, "0 to 0.3 eV": 0.37, "0 to 1.5 eV": 0.32}, "shares_at_the_fermi_level_percent": {"Ni 3d": 46, "Cu 3d": 17, "Ga 4p": 14, "Ga 4s": 2, "the rest": 21}, "states_at_the_fermi_level_per_eV_per_atom_of_its_element": {"Ni 3d": 0.57, "Cu 3d": 0.14, "Ga 4s": 0.044, "Ga 4p": 0.34}}, "structure": {"cell": {"a": 2.628, "b": 12.796, "c": 8.155}, "sites": [["Ni", "4a", 0, 0, 0], ["Ni", "4c", 0, 0.2092, 0.25], ["Cu", "4c", 0, 0.8751, 0.25], ["Cu", "8f", 0, 0.3316, 0.0012], ["Ga", "4c", 0, 0.5459, 0.25]], "relaxed_in": "r²SCAN", "starting_structure": "a calculated one from the Alexandria database"}, "ground_state": {"method": "r²SCAN", "program": "our DFT code", "energy_above_hull_meV_per_atom": 70, "magnetic_order": "none"}, "notes_on_the_results": {"notes": ["Within 1.5 eV of the Fermi level the density of states, per eV and atom and averaged over about 0.1 eV, is highest (2.44) at −0.90 eV. Within 1.5 eV of the Fermi level it is lowest (0.27) at the upper end of that range."]}, "run_times": {"this_property": ["Our DFT code, r²SCAN single point with density of states (12 atoms, 980 k-points, 5,000-point k-mesh for the density of states): 2.5 min on 16 vCPUs (Intel Xeon)."]}}